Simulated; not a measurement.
{"formula": "C12H8O4N2", "space_group": "P-1", "property": "relaxed structure and formation energy", "method": {"name": "r²SCAN+rVV10", "program": "dft", "known_error": "On molecular and organic crystals with hydrogen in our tests, none with a Hubbard U, it put 14 formation energies 0.1 eV per atom below their measured enthalpies, and made volumes 5% too small, on average. Its competing phases and elements may have used any of our builds. Put on one zero, their energies agreed within 0.13 meV per atom in nine of ten, but about one magnetic run in fifty ended in another state."}, "notes": ["The hull is built from a list of measured and predicted phases of these elements, in the same method. Most of those were relaxed by a learned potential and then loosely by DFT, which in a few left the potential's cell as it was.", "The formation energy leaves out zero-point energy, which matters with so much hydrogen.", "The cohesive energy is relative to free atoms, and not to free molecules.", "An organic compound can lie far above the hull and still keep, since its bonds change only over high barriers.", "A label such as C1 counts that element's sites, in the structure's order.", "The formation energy is relative to graphite, H₂ molecules, O₂ molecules and N₂ molecules.", "Our list of phases has no other structure of this formula, so none was compared.", "In a crystal of molecules, the gap in r²SCAN+rVV10 was typically 35 to 45% narrower than by G₀W₀ in our tests."], "values": {"formation_energy_eV_per_atom": -0.315, "energy_above_hull_meV_per_atom": 211, "cohesive_energy_eV_per_atom": 5.4, "band_gap_eV": 2.53, "gap_is_direct": false, "least_direct_gap_eV": 2.67, "density_g_per_cm3": 1.72, "volume_Å3_per_atom": 9.06, "magnetic_order": "none", "dimensions_of_bonding": 0, "is_polar": false, "nearest_neighbours_Å": {"H–O": 1.02, "C–H": 1.08, "C–O": 1.24, "C–N": 1.33, "C–C": 1.38}, "neighbours": {"C1 and C3": "1 H at 1.08 Å and 2 C at 1.38 to 1.40 Å (C–C–C 119°)", "C2": "1 N at 1.34 Å and 2 C at 1.40 and 1.48 Å", "C4": "3 C (1 at 1.39, 1 at 1.40 and 1 at 1.47 Å)", "C5": "1 H at 1.09 Å, 1 N at 1.33 Å and 1 C at 1.40 Å (N–C–C 123°)", "C6": "2 O at 1.24 and 1.31 Å (123° apart) and 1 C at 1.47 Å", "H1, H2 and H3": "1 C at 1.08 to 1.09 Å", "H4": "1 O at 1.02 Å, facing 1 O at 1.55 Å (O–H···O 175°)", "O1": "1 C at 1.24 Å", "O2": "1 H at 1.02 Å and 1 C at 1.31 Å", "N": "2 C at 1.33 and 1.34 Å (118° apart)"}, "lowest_mixture_of_other_formulas": [{"formula": "C", "share_of_atoms": 0.404}, {"formula": "NH4HCO3", "space_group": "Pccn", "share_of_atoms": 0.385, "formation_energy_eV_per_atom": -0.965, "structure_is_from": "the Materials Project"}, {"formula": "NH4CH2O2N", "space_group": "Ibam", "share_of_atoms": 0.211, "formation_energy_eV_per_atom": -0.731, "structure_is_from": "the Materials Project"}], "energy_above_that_mixture_meV_per_atom": 211}, "measured": ["Measured at 298 K: a = 3.738 Å, b = 6.393 Å, c = 10.779 Å, α = 98.77°, β = 92.57° and γ = 90.00° (Wang, Acta Crystallographica E, 2009; COD 2223148). The relaxed volume is 7.4% smaller. In the measured cell, the relaxed fractional coordinates put every atom but H within 0.08 Å of its measured place, and every H within 0.24 Å. A measured place of H is often rough, above all where it was found with X-rays, which hardly see H and put it too near the atom that it is bonded to.", "Measured: volume 9.78 Å³/atom (298 K, diffraction)."], "structure": {"cell": {"a": 3.58, "b": 6.266, "c": 10.703, "alpha": 100.03, "beta": 94.16, "gamma": 91.64}, "sites": [["C", "2i", -0.0045, 0.4389, 0.3212], ["C", "2i", 0.0543, 0.4511, 0.5563], ["C", "2i", 0.102, 0.4616, 0.7813], ["C", "2i", 0.2502, 0.2563, 0.7585], ["C", "2i", 0.2952, 0.1597, 0.6328], ["C", "2i", 0.3565, 0.1461, 0.8656], ["H", "2i", 0.0655, 0.5396, 0.8781], ["H", "2i", 0.1123, 0.2802, 0.309], ["H", "2i", 0.4135, 0.0009, 0.6117], ["H", "2i", 0.4057, 0.1032, 0.0871], ["O", "2i", 0.2857, 0.2202, 0.9757], ["O", "2i", 0.4703, 0.035, 0.1654], ["N", "2i", 0.1998, 0.254, 0.5341]], "relaxed_in": "r²SCAN+rVV10", "before_relaxation": {"source": "a measured one from the Crystallography Open Database", "space_group": "P-1", "cell": {"a": 3.738, "b": 6.393, "c": 10.779, "alpha": 98.77, "beta": 92.57, "gamma": 90}, "sites": [["C", "2i", 0.0008, 0.4452, 0.3232], ["C", "2i", 0.052, 0.4512, 0.5562], ["C", "2i", 0.0964, 0.4566, 0.7784], ["C", "2i", 0.2438, 0.2552, 0.7571], ["C", "2i", 0.2905, 0.1631, 0.6337], ["C", "2i", 0.3541, 0.1439, 0.8636], ["H", "2i", 0.064, 0.5238, 0.8598], ["H", "2i", 0.1009, 0.3108, 0.311], ["H", "2i", 0.3922, 0.0293, 0.6197], ["H", "2i", 0.4386, 0.0788, 0.0964], ["O", "2i", 0.2843, 0.2274, 0.9736], ["O", "2i", 0.4871, 0.0316, 0.1617], ["N", "2i", 0.1979, 0.2556, 0.5341]]}}, "notes_on_the_results": {"notes": ["DFT reaches this structure both by itself and after a learned potential has taken the relaxation's first steps. No distortion of lower symmetry was looked for, except any that an order of spins or orbitals brings, so the crystal may be unstable against one.", "Its volume ends 7% smaller than in the measured structure from which it began. The calculation leaves out thermal and zero-point expansion.", "The strongest bonds, judged by their lengths, form separate C₁₂H₈O₄N₂ groups, and the shortest contact between those is H–O at 1.55 Å. Between atoms other than H it is O–O at 2.56 Å.", "No moments survive from a start with parallel spins.", "The band gap is indirect, from the zone-boundary point k = (0, 0, 0.5) to the zone-boundary point k = (0.5, −0.5, 0). The least direct gap lies at the zone-boundary point k = (0.5, −0.5, 0). Here k is in the reciprocal axes of the conventional cell."]}, "run_times": {"relaxation_and_ground_state": ["The learned potential PET-MAD, first guess at the structure, which DFT may not use (26 atoms): 17 s on 4 vCPUs (Intel Xeon).", "r²SCAN+rVV10 single point, 2 runs (26 atoms, 36 k-points, spin-polarised): 6 to 7 s each on 16 vCPUs (AMD EPYC).", "r²SCAN+rVV10 relaxation, 5 runs (26 atoms): from 7 s (48 k-points, 2 steps) to 16 s (36 k-points, 15 steps) on 16 vCPUs (AMD EPYC), summing to 59 s.", "r²SCAN+rVV10 single point with band energies, 2 runs (26 atoms, 48 k-points): 8 s (bands at 170 k-points) and 9 s (bands at 59 k-points) on 16 vCPUs (AMD EPYC).", "Together these used 25 vCPU-minutes."]}}